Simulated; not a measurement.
{"formula": "RuTe2", "space_group": "Pa-3", "property": "point defect", "of": {"defect": "I on Te's site"}, "method": {"name": "r²SCAN supercell at one k-point, searched from several starting structures in PBEsol, corrected for its size, and set against HSE06's band edges", "program": "VASP 6.6.1, with our DFT code for the band edges and the permittivity, and pydefect 0.10.1 for the correction"}, "notes": ["I₂ is taken as no richer than at 1000 K and 1 bar, and all else is at 0 K.", "Only the nearest neighbours are listed, so longer bonds may be left out.", "The remaining notes are on the crystal's structure and ground state.", "A real form can lie above another if it is made at high pressure or temperature. DFT can also misrank two forms, as r²SCAN puts rutile above anatase, and hcp Co above bcc."], "caution": "Some of these results are doubtful; see the notes after them.", "structure": {"cell": {"a": 6.442}, "sites": [["Ru", "4a", 0, 0, 0], ["Te", "8c", 0.3734, 0.3734, 0.3734]], "relaxed_in": "r²SCAN", "starting_structure": "a measured one from the Crystallography Open Database"}, "values": {"host_band_gap_eV": 0.74, "stable_charges": [1, 0], "transition_levels": [{"charges": "+1/0", "above_valence_band_eV": 0.73, "below_conduction_band_eV": 0.01, "kind": "shallow donor"}], "formation_energy_with_fermi_level_at_valence_band_top_eV": {"+1": 0.54, "0": 1.27}, "formation_energy_with_fermi_level_in_mid_gap_eV": 0.91, "growth_for_these_energies": {"favours_the_defect": "most", "chemical_potentials_from_elements_at_0_K_eV": {"I": -1.06, "Te": -0.58}, "in_equilibrium_with": ["I₂ gas at 1000 K and 1 bar", "elemental Ru"]}}, "ground_state": {"method": "r²SCAN", "program": "our DFT code", "energy_above_hull_meV_per_atom": 11, "magnetic_order": "none"}, "notes_on_the_results": {"notes": ["Charges from +1 to −1 were calculated, in a supercell of 48 atoms whose images lie 11.2 Å apart. There, at one mean-value k-point, away from Γ, VASP relaxed ten defect structures with PBEsol, and then, with r²SCAN, the best at each charge that the defect held. A relaxation stops, often at its first step in the second functional, once it is predicted to gain under 4 meV more in the first or 8 meV in the second, and that gain is counted. One that runs out of steps may have up to 50 meV left. The size correction (after Kumagai and Oba) uses a static permittivity of 23, from our DFT code's perturbation theory with r²SCAN. That functional gives this crystal a direct gap of only 0.51 eV, so the permittivity is a rough one, from a coarse k-mesh that avoids the points of high symmetry.", "Aligned by the mean electrostatic potential, HSE06's valence-band top lies 0.37 eV below r²SCAN's, and its conduction-band bottom 0.07 eV above r²SCAN's, whose gap is 0.30 eV with the supercell's settings. These values leave out spin–orbit coupling, which narrows the ground state's gap by 0.02 eV. Unless it is said below, a deep level stays put while those edges move, so its depth changes by that edge's shift.", "The level (+1/0) is shallow: no deeper state of its electron was found by a search that began in PBEsol, and a hydrogen-like model with a calculated band mass of 0.28 free-electron masses binds it by under 0.01 eV.", "At a charge of +1, it has 3 Ru at 2.68 Å and 1 Te at 2.94 Å, where Te had 3 Ru at 2.67 Å and 1 Te at 2.82 Å.", "This method can miss carriers that trap themselves on low-spin Co in its oxides, so it may miss one on Ru here, and a shallow level may in truth be deep. At a charge of −1 the extra electrons spread widely from each of the search's usual starting structures that settled in PBEsol, whose conduction band lies too low. So four distorted starting structures were relaxed again at a k-point where that band lies 0.76 eV higher. None gave a settled structure with those electrons localised in the gap. A DX centre isn't ruled out.", "The remaining notes are on the crystal's structure and ground state.", "The crystal lies 11 meV per atom above another structure of this formula, a measured one (COD 1528256) in space group Pnnm.", "In r²SCAN, a gap as narrow as this crystal's is often half the real one, or less."], "on_the_method": {"known_error": "Twenty donors' levels were 0.15 eV from measured ones on average, but the seven deeper than 0.1 eV were 0.4 off and the worst 1.4; formation energies were 0.5 eV off for Schottky and Frenkel pairs, nearly all in halides, and a like calculation of neutral oxygen vacancies was 0.8 eV off."}}, "run_times": {"this_property": ["Our DFT code, r²SCAN single point (12 atoms, 32 k-points): 6 s on 4 vCPUs (AMD EPYC).", "Our DFT code, HSE06 single point with band energies (12 atoms, 54 k-points, bands at 2 k-points): 60 s on 16 vCPUs (AMD EPYC).", "Our DFT code, HSE06 single point (12 atoms, 54 k-points): 33 s on 16 vCPUs (AMD EPYC).", "Our DFT code, r²SCAN single point with band energies (12 atoms, 5×5×5 k-mesh, bands at 4 k-points): 8 s on 4 vCPUs (AMD EPYC).", "Our DFT code, r²SCAN DFPT permittivity and Born charges with their ground state (12 atoms, 32 k-points): 7.3 min on 4 vCPUs (AMD EPYC).", "Our DFT code, r²SCAN DFPT Γ-point phonons with their ground state (12 atoms, 32 k-points): 5.4 min on 16 vCPUs (AMD EPYC).", "pydefect, finite-size charge corrections, 9 runs: 2 to 3 s each on 4 vCPUs (AMD EPYC), summing to 20 s.", "Its runs, timed or not, include those on the perfect crystal, and any on an element, but not those behind its hull of competing phases."]}}